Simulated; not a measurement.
{"series": "Hf0.25Zr0.75O2 with n Ge on cation sites, in a cell of 32 formula units, stress-free", "what_changes": "the number n", "about": "These values are gathered from the members' own records, and the series may have further members that aren't given here. A pair of members is compared in the methods that have both. The methods disagree on it if two put it in opposite orders, each by more than any stated margin, and it's otherwise too close to tell if one is within that margin. Signs are counted likewise. A percentage is null where the mean size is within the margin. Agreement between methods doesn't show that they're right.", "quantities": [{"quantity": "the monoclinic (P2₁/c) phase's energy over the polar phase's, in meV per formula unit", "methods_and_checks": ["DFT, from structures that the learned potential PET-MAD proposed. Each semilocal functional has its own relaxations, and any other method is a single point on those of r²SCAN+rVV10. The nearest checks against measurements follow, for r²SCAN+rVV10. The tetragonal phase's energy over the monoclinic's at 0 K, against the heats of that change in hot HfO2 and ZrO2: 28% too high on 2 values (mark 30%); the change is 98% off. This missed our marks. Whether the dopants with which one lab found a high remanent polarisation (Y, La, Sr, Ba, Nd, Sm and Er) favour polar over monoclinic HfO2, at 6.25%, more than those with a low one (Al, Ga, In, Mg, Co and Ni): 42 of 42 pairs go the right way. This met our marks. The order within either group wasn't tested. Which way HfO2's phases move with more Y, Sr, Ba, Mg or Ce, against experiment: 5 of 6 go the right way. This met our marks. The wrong one is Mg's."], "members": [{"member": "n = 0 (Zr24Hf8O64)", "r²SCAN+rVV10": -36.4, "r²SCAN": -52.9, "PBEsol": -54.5, "LDA": -41.7, "HSE06": -63.9}, {"member": "n = 1 (Zr24Hf7GeO64)", "r²SCAN+rVV10": -32.9, "r²SCAN": -48.9, "PBEsol": -51.1, "LDA": -39.0, "HSE06": -61.2}, {"member": "n = 2 (Zr23Hf7Ge2O64)", "r²SCAN+rVV10": -30.9, "r²SCAN": -45.4, "PBEsol": -48.4, "LDA": -37.5, "HSE06": -58.4}], "agreement": {"margin": 2.0, "all methods": {"on_each_member's_sign": {"agree": 3, "disagree": 0}, "on_each_pair's_order": {"agree": 2, "disagree": 0, "too_close_to_tell": 1}}, "r²SCAN against r²SCAN+rVV10": {"on_each_member's_sign": {"agree": 3, "disagree": 0}, "on_each_pair's_order": {"agree": 2, "disagree": 0, "too_close_to_tell": 1}, "mean_difference": -15.7, "mean_absolute_difference_as_percent_of_the_mean_size": 46.9, "mean_absolute_difference_in_changes_between_members_as_percent_of_their_mean_size": 36.4}, "PBEsol against r²SCAN+rVV10": {"on_each_member's_sign": {"agree": 3, "disagree": 0}, "on_each_pair's_order": {"agree": 2, "disagree": 0, "too_close_to_tell": 1}, "mean_difference": -17.9, "mean_absolute_difference_as_percent_of_the_mean_size": 53.7, "mean_absolute_difference_in_changes_between_members_as_percent_of_their_mean_size": 12.7}, "LDA against r²SCAN+rVV10": {"on_each_member's_sign": {"agree": 3, "disagree": 0}, "on_each_pair's_order": {"agree": 2, "disagree": 0, "too_close_to_tell": 1}, "mean_difference": -6.0, "mean_absolute_difference_as_percent_of_the_mean_size": 18.0, "mean_absolute_difference_in_changes_between_members_as_percent_of_their_mean_size": 23.6}, "HSE06 against r²SCAN+rVV10": {"on_each_member's_sign": {"agree": 3, "disagree": 0}, "on_each_pair's_order": {"agree": 2, "disagree": 0, "too_close_to_tell": 1}, "mean_difference": -27.8, "mean_absolute_difference_as_percent_of_the_mean_size": 83.1, "mean_absolute_difference_in_changes_between_members_as_percent_of_their_mean_size": 14.5}}}, {"quantity": "the tetragonal (P4₂/nmc) phase's energy over the polar phase's, in meV per formula unit", "methods_and_checks": ["DFT, from structures that the learned potential PET-MAD proposed. Each semilocal functional has its own relaxations, and any other method is a single point on those of r²SCAN+rVV10. The nearest checks against measurements follow, for r²SCAN+rVV10. The tetragonal phase's energy over the monoclinic's at 0 K, against the heats of that change in hot HfO2 and ZrO2: 28% too high on 2 values (mark 30%); the change is 98% off. This missed our marks. Whether the dopants with which one lab found a high remanent polarisation (Y, La, Sr, Ba, Nd, Sm and Er) favour polar over monoclinic HfO2, at 6.25%, more than those with a low one (Al, Ga, In, Mg, Co and Ni): 42 of 42 pairs go the right way. This met our marks. The order within either group wasn't tested. Which way HfO2's phases move with more Y, Sr, Ba, Mg or Ce, against experiment: 5 of 6 go the right way. This met our marks. The wrong one is Mg's."], "members": [{"member": "n = 0 (Zr24Hf8O64)", "r²SCAN+rVV10": 40.3, "r²SCAN": 43.3, "PBEsol": 38.2, "LDA": 24.6, "HSE06": 42.8}, {"member": "n = 1 (Zr24Hf7GeO64)", "r²SCAN+rVV10": 9.7, "r²SCAN": 13.6, "PBEsol": 10.9, "LDA": -4.2, "HSE06": 12.4}, {"member": "n = 2 (Zr23Hf7Ge2O64)", "r²SCAN+rVV10": -8.6, "r²SCAN": -4.6, "PBEsol": -5.2, "LDA": -19.7, "HSE06": -5.7}], "agreement": {"margin": 2.0, "all methods": {"on_each_member's_sign": {"agree": 2, "disagree": 1}, "on_each_pair's_order": {"agree": 3, "disagree": 0}}, "r²SCAN against r²SCAN+rVV10": {"on_each_member's_sign": {"agree": 3, "disagree": 0}, "on_each_pair's_order": {"agree": 3, "disagree": 0}, "mean_difference": 3.63, "mean_absolute_difference_as_percent_of_the_mean_size": 18.6, "mean_absolute_difference_in_changes_between_members_as_percent_of_their_mean_size": 2.0}, "PBEsol against r²SCAN+rVV10": {"on_each_member's_sign": {"agree": 3, "disagree": 0}, "on_each_pair's_order": {"agree": 3, "disagree": 0}, "mean_difference": 0.833, "mean_absolute_difference_as_percent_of_the_mean_size": 11.4, "mean_absolute_difference_in_changes_between_members_as_percent_of_their_mean_size": 11.2}, "LDA against r²SCAN+rVV10": {"on_each_member's_sign": {"agree": 2, "disagree": 1}, "on_each_pair's_order": {"agree": 3, "disagree": 0}, "mean_difference": -13.6, "mean_absolute_difference_as_percent_of_the_mean_size": 69.5, "mean_absolute_difference_in_changes_between_members_as_percent_of_their_mean_size": 9.4}, "HSE06 against r²SCAN+rVV10": {"on_each_member's_sign": {"agree": 3, "disagree": 0}, "on_each_pair's_order": {"agree": 3, "disagree": 0}, "mean_difference": 2.7, "mean_absolute_difference_as_percent_of_the_mean_size": 13.8, "mean_absolute_difference_in_changes_between_members_as_percent_of_their_mean_size": 0.8}}}, {"quantity": "the polar phase's gap, in eV", "methods_and_checks": ["DFT, from structures that the learned potential PET-MAD proposed. Each semilocal functional has its own relaxations, and any other method is a single point on those of r²SCAN+rVV10. The gap counts a defect's level. The nearest checks against measurements follow. The HSE06 gap, against a film of Hf0.5Zr0.5O2: 6% too high on 1 value (mark 10%). This met our marks."], "members": [{"member": "n = 0 (Zr24Hf8O64)", "r²SCAN+rVV10": 4.49, "r²SCAN": 4.48, "PBEsol": 3.95, "LDA": 3.97, "HSE06": 5.62}, {"member": "n = 1 (Zr24Hf7GeO64)", "r²SCAN+rVV10": 4.36, "r²SCAN": 4.38, "PBEsol": 3.72, "LDA": 3.74, "HSE06": 5.49}, {"member": "n = 2 (Zr23Hf7Ge2O64)", "r²SCAN+rVV10": 4.34, "r²SCAN": 4.37, "PBEsol": 3.69, "LDA": 3.7, "HSE06": 5.48}], "agreement": {"margin": 0.03, "all methods": {"on_each_member's_sign": {"agree": 3, "disagree": 0}, "on_each_pair's_order": {"agree": 2, "disagree": 0, "too_close_to_tell": 1}}, "r²SCAN against r²SCAN+rVV10": {"on_each_member's_sign": {"agree": 3, "disagree": 0}, "on_each_pair's_order": {"agree": 2, "disagree": 0, "too_close_to_tell": 1}, "mean_difference": 0.0133, "mean_absolute_difference_as_percent_of_the_mean_size": 0.5, "mean_absolute_difference_in_changes_between_members_as_percent_of_their_mean_size": 26.7}, "PBEsol against r²SCAN+rVV10": {"on_each_member's_sign": {"agree": 3, "disagree": 0}, "on_each_pair's_order": {"agree": 2, "disagree": 0, "too_close_to_tell": 1}, "mean_difference": -0.61, "mean_absolute_difference_as_percent_of_the_mean_size": 13.9, "mean_absolute_difference_in_changes_between_members_as_percent_of_their_mean_size": 73.3}, "LDA against r²SCAN+rVV10": {"on_each_member's_sign": {"agree": 3, "disagree": 0}, "on_each_pair's_order": {"agree": 2, "disagree": 0, "too_close_to_tell": 1}, "mean_difference": -0.593, "mean_absolute_difference_as_percent_of_the_mean_size": 13.5, "mean_absolute_difference_in_changes_between_members_as_percent_of_their_mean_size": 80.0}, "HSE06 against r²SCAN+rVV10": {"on_each_member's_sign": {"agree": 3, "disagree": 0}, "on_each_pair's_order": {"agree": 2, "disagree": 0, "too_close_to_tell": 1}, "mean_difference": 1.13, "mean_absolute_difference_as_percent_of_the_mean_size": 25.8, "mean_absolute_difference_in_changes_between_members_as_percent_of_their_mean_size": 6.7}}}, {"quantity": "the barrier to uniform reversal by the tetragonal structure, in meV per formula unit", "methods_and_checks": ["DFT, from structures that the learned potential PET-MAD proposed. Each semilocal functional has its own relaxations, and any other method is a single point on those of r²SCAN+rVV10. A barrier is its top over the starting state, so it leaves out the larger climb from any lower structure on the way. Barriers have no measured values. The nearest checks against measurements follow, for r²SCAN+rVV10. The steepest slope of a uniform reversal's energy against its polarisation, on the route where it's least, against the coercive fields along c of (111) HfO2 films with Ce, Y or Zr: 7.7 times as large on 5 values (mark 50%). This missed our marks. Films switch by nuclei and moving walls."], "members": [{"member": "n = 0 (Zr24Hf8O64)", "r²SCAN+rVV10": 51.6, "r²SCAN": 50.5, "PBEsol": 49.9, "LDA": 47.3, "HSE06": 49.8}, {"member": "n = 1 (Zr24Hf7GeO64)", "r²SCAN+rVV10": 29.4, "r²SCAN": 27.6, "PBEsol": 30.4, "LDA": 30.0, "HSE06": 26.1}, {"member": "n = 2 (Zr23Hf7Ge2O64)", "r²SCAN+rVV10": 23.1, "r²SCAN": 21.1, "PBEsol": 24.5, "LDA": 25.6, "HSE06": 19.5}], "agreement": {"margin": 2.0, "all methods": {"on_each_member's_sign": {"agree": 3, "disagree": 0}, "on_each_pair's_order": {"agree": 3, "disagree": 0}}, "r²SCAN against r²SCAN+rVV10": {"on_each_member's_sign": {"agree": 3, "disagree": 0}, "on_each_pair's_order": {"agree": 3, "disagree": 0}, "mean_difference": -1.63, "mean_absolute_difference_as_percent_of_the_mean_size": 4.7, "mean_absolute_difference_in_changes_between_members_as_percent_of_their_mean_size": 3.2}, "PBEsol against r²SCAN+rVV10": {"on_each_member's_sign": {"agree": 3, "disagree": 0}, "on_each_pair's_order": {"agree": 3, "disagree": 0}, "mean_difference": 0.233, "mean_absolute_difference_as_percent_of_the_mean_size": 3.9, "mean_absolute_difference_in_changes_between_members_as_percent_of_their_mean_size": 10.9}, "LDA against r²SCAN+rVV10": {"on_each_member's_sign": {"agree": 3, "disagree": 0}, "on_each_pair's_order": {"agree": 3, "disagree": 0}, "mean_difference": -0.4, "mean_absolute_difference_as_percent_of_the_mean_size": 7.1, "mean_absolute_difference_in_changes_between_members_as_percent_of_their_mean_size": 23.9}, "HSE06 against r²SCAN+rVV10": {"on_each_member's_sign": {"agree": 3, "disagree": 0}, "on_each_pair's_order": {"agree": 3, "disagree": 0}, "mean_difference": -2.9, "mean_absolute_difference_as_percent_of_the_mean_size": 8.4, "mean_absolute_difference_in_changes_between_members_as_percent_of_their_mean_size": 6.3}}}, {"quantity": "the barrier to uniform reversal across the cation planes, in meV per formula unit", "methods_and_checks": ["DFT, from structures that the learned potential PET-MAD proposed. Each semilocal functional has its own relaxations, and any other method is a single point on those of r²SCAN+rVV10. A barrier is its top over the starting state, so it leaves out the larger climb from any lower structure on the way. Barriers have no measured values. The nearest checks against measurements follow, for r²SCAN+rVV10. The steepest slope of a uniform reversal's energy against its polarisation, on the route where it's least, against the coercive fields along c of (111) HfO2 films with Ce, Y or Zr: 7.7 times as large on 5 values (mark 50%). This missed our marks. Films switch by nuclei and moving walls."], "members": [{"member": "n = 0 (Zr24Hf8O64)", "r²SCAN+rVV10": 138.6, "r²SCAN": 152.0, "PBEsol": 143.6, "LDA": 139.5, "HSE06": 172.6}, {"member": "n = 1 (Zr24Hf7GeO64)", "r²SCAN+rVV10": 142.3, "r²SCAN": 157.5, "PBEsol": 144.9, "LDA": 139.2, "HSE06": 178.1}, {"member": "n = 2 (Zr23Hf7Ge2O64)", "r²SCAN+rVV10": 150.7, "r²SCAN": 168.2, "PBEsol": 150.1, "LDA": 142.2, "HSE06": 189.6}], "agreement": {"margin": 2.0, "all methods": {"on_each_member's_sign": {"agree": 3, "disagree": 0}, "on_each_pair's_order": {"agree": 2, "disagree": 0, "too_close_to_tell": 1}}, "r²SCAN against r²SCAN+rVV10": {"on_each_member's_sign": {"agree": 3, "disagree": 0}, "on_each_pair's_order": {"agree": 3, "disagree": 0}, "mean_difference": 15.4, "mean_absolute_difference_as_percent_of_the_mean_size": 10.7, "mean_absolute_difference_in_changes_between_members_as_percent_of_their_mean_size": 33.9}, "PBEsol against r²SCAN+rVV10": {"on_each_member's_sign": {"agree": 3, "disagree": 0}, "on_each_pair's_order": {"agree": 2, "disagree": 0, "too_close_to_tell": 1}, "mean_difference": 2.33, "mean_absolute_difference_as_percent_of_the_mean_size": 1.9, "mean_absolute_difference_in_changes_between_members_as_percent_of_their_mean_size": 46.3}, "LDA against r²SCAN+rVV10": {"on_each_member's_sign": {"agree": 3, "disagree": 0}, "on_each_pair's_order": {"agree": 2, "disagree": 0, "too_close_to_tell": 1}, "mean_difference": -3.57, "mean_absolute_difference_as_percent_of_the_mean_size": 2.9, "mean_absolute_difference_in_changes_between_members_as_percent_of_their_mean_size": 77.7}, "HSE06 against r²SCAN+rVV10": {"on_each_member's_sign": {"agree": 3, "disagree": 0}, "on_each_pair's_order": {"agree": 3, "disagree": 0}, "mean_difference": 36.2, "mean_absolute_difference_as_percent_of_the_mean_size": 25.2, "mean_absolute_difference_in_changes_between_members_as_percent_of_their_mean_size": 40.5}}}, {"quantity": "the barrier on the lowest free path found, in meV per formula unit", "methods_and_checks": ["DFT, from structures that the learned potential PET-MAD proposed. Each semilocal functional has its own relaxations, and any other method is a single point on those of r²SCAN+rVV10. A barrier is its top over the starting state, so it leaves out the larger climb from any lower structure on the way. On a free path the rows of atoms needn't reverse in step, so its barrier depends on the cell's size. The main method is r²SCAN+rVV10. The other methods have only the saddle that is highest in the main one. Barriers have no measured values. The nearest checks against measurements follow, for r²SCAN+rVV10. The steepest slope of a uniform reversal's energy against its polarisation, on the route where it's least, against the coercive fields along c of (111) HfO2 films with Ce, Y or Zr: 7.7 times as large on 5 values (mark 50%). This missed our marks. Films switch by nuclei and moving walls."], "members": [{"member": "n = 0 (Zr24Hf8O64)", "note": "Its rows are in step at its top.", "r²SCAN+rVV10": 51.1, "r²SCAN": 50.1, "PBEsol": 49.3, "LDA": 45.7, "HSE06": 49.4}, {"member": "n = 1 (Zr24Hf7GeO64)", "r²SCAN+rVV10": 24.5, "r²SCAN": 23.4, "PBEsol": 25.9, "LDA": 23.9, "HSE06": 21.8}, {"member": "n = 2 (Zr23Hf7Ge2O64)", "note": "No value, for a reason that its own record gives."}], "agreement": {"margin": 2.0, "all methods": {"on_each_member's_sign": {"agree": 2, "disagree": 0}, "on_each_pair's_order": {"agree": 1, "disagree": 0}}, "r²SCAN against r²SCAN+rVV10": {"on_each_member's_sign": {"agree": 2, "disagree": 0}, "on_each_pair's_order": {"agree": 1, "disagree": 0}, "mean_difference": -1.05, "mean_absolute_difference_as_percent_of_the_mean_size": 2.8, "mean_absolute_difference_in_changes_between_members_as_percent_of_their_mean_size": 0.4}, "PBEsol against r²SCAN+rVV10": {"on_each_member's_sign": {"agree": 2, "disagree": 0}, "on_each_pair's_order": {"agree": 1, "disagree": 0}, "mean_difference": -0.2, "mean_absolute_difference_as_percent_of_the_mean_size": 4.2, "mean_absolute_difference_in_changes_between_members_as_percent_of_their_mean_size": 12.0}, "LDA against r²SCAN+rVV10": {"on_each_member's_sign": {"agree": 2, "disagree": 0}, "on_each_pair's_order": {"agree": 1, "disagree": 0}, "mean_difference": -3.0, "mean_absolute_difference_as_percent_of_the_mean_size": 7.9, "mean_absolute_difference_in_changes_between_members_as_percent_of_their_mean_size": 18.0}, "HSE06 against r²SCAN+rVV10": {"on_each_member's_sign": {"agree": 2, "disagree": 0}, "on_each_pair's_order": {"agree": 1, "disagree": 0}, "mean_difference": -2.2, "mean_absolute_difference_as_percent_of_the_mean_size": 5.8, "mean_absolute_difference_in_changes_between_members_as_percent_of_their_mean_size": 3.8}}}, {"quantity": "the polarisation that reverses by the tetragonal structure, in μC/cm²", "methods_and_checks": ["DFT, from structures that the learned potential PET-MAD proposed. Each semilocal functional has its own relaxations, and any other method is a single point on those of r²SCAN+rVV10. The nearest checks against measurements follow, for r²SCAN+rVV10. The polarisation by the tetragonal route, against spontaneous ones inferred from Y-doped HfO2 films: 12% off on 3 values (mark 20%). This met our marks. That polarisation, against √3 times the remanent one of (111) HfO2 films with Ce, Y or Zr: 2.1 times as large on 5 values (mark 20%); the changes are 46% off; 2 of 2 go the right way. This missed our marks. A remanent value counts only the part of a film that is polar and switches."], "members": [{"member": "n = 0 (Zr24Hf8O64)", "r²SCAN+rVV10": 53.7, "r²SCAN": 51.8, "PBEsol": 54.4, "LDA": 56.5}, {"member": "n = 1 (Zr24Hf7GeO64)", "r²SCAN+rVV10": 49.1, "r²SCAN": 46.9, "PBEsol": 50.1, "LDA": 52.6}, {"member": "n = 2 (Zr23Hf7Ge2O64)", "r²SCAN+rVV10": 44.1, "r²SCAN": 41.3, "PBEsol": 45.6, "LDA": 48.5}], "agreement": {"margin": 0.3, "all methods": {"on_each_member's_sign": {"agree": 3, "disagree": 0}, "on_each_pair's_order": {"agree": 3, "disagree": 0}}, "r²SCAN against r²SCAN+rVV10": {"on_each_member's_sign": {"agree": 3, "disagree": 0}, "on_each_pair's_order": {"agree": 3, "disagree": 0}, "mean_difference": -2.3, "mean_absolute_difference_as_percent_of_the_mean_size": 4.7, "mean_absolute_difference_in_changes_between_members_as_percent_of_their_mean_size": 9.4}, "PBEsol against r²SCAN+rVV10": {"on_each_member's_sign": {"agree": 3, "disagree": 0}, "on_each_pair's_order": {"agree": 3, "disagree": 0}, "mean_difference": 1.07, "mean_absolute_difference_as_percent_of_the_mean_size": 2.2, "mean_absolute_difference_in_changes_between_members_as_percent_of_their_mean_size": 8.3}, "LDA against r²SCAN+rVV10": {"on_each_member's_sign": {"agree": 3, "disagree": 0}, "on_each_pair's_order": {"agree": 3, "disagree": 0}, "mean_difference": 3.57, "mean_absolute_difference_as_percent_of_the_mean_size": 7.3, "mean_absolute_difference_in_changes_between_members_as_percent_of_their_mean_size": 16.7}}}, {"quantity": "the polarisation that reverses across the cation planes, in μC/cm²", "methods_and_checks": ["DFT, from structures that the learned potential PET-MAD proposed. Each semilocal functional has its own relaxations, and any other method is a single point on those of r²SCAN+rVV10. The nearest checks against measurements follow, for r²SCAN+rVV10. The polarisation by the tetragonal route, against spontaneous ones inferred from Y-doped HfO2 films: 12% off on 3 values (mark 20%). This met our marks. That polarisation, against √3 times the remanent one of (111) HfO2 films with Ce, Y or Zr: 2.1 times as large on 5 values (mark 20%); the changes are 46% off; 2 of 2 go the right way. This missed our marks. A remanent value counts only the part of a film that is polar and switches."], "members": [{"member": "n = 0 (Zr24Hf8O64)", "r²SCAN+rVV10": 66.9, "r²SCAN": 68.2, "PBEsol": 66.6, "LDA": 66.4}, {"member": "n = 1 (Zr24Hf7GeO64)", "r²SCAN+rVV10": 71.5, "r²SCAN": 73.1, "PBEsol": 71.0, "LDA": 70.5}, {"member": "n = 2 (Zr23Hf7Ge2O64)", "r²SCAN+rVV10": 77.2, "r²SCAN": 79.3, "PBEsol": 76.0, "LDA": 75.3}], "agreement": {"margin": 0.3, "all methods": {"on_each_member's_sign": {"agree": 3, "disagree": 0}, "on_each_pair's_order": {"agree": 3, "disagree": 0}}, "r²SCAN against r²SCAN+rVV10": {"on_each_member's_sign": {"agree": 3, "disagree": 0}, "on_each_pair's_order": {"agree": 3, "disagree": 0}, "mean_difference": 1.67, "mean_absolute_difference_as_percent_of_the_mean_size": 2.3, "mean_absolute_difference_in_changes_between_members_as_percent_of_their_mean_size": 7.8}, "PBEsol against r²SCAN+rVV10": {"on_each_member's_sign": {"agree": 3, "disagree": 0}, "on_each_pair's_order": {"agree": 3, "disagree": 0}, "mean_difference": -0.667, "mean_absolute_difference_as_percent_of_the_mean_size": 0.9, "mean_absolute_difference_in_changes_between_members_as_percent_of_their_mean_size": 8.7}, "LDA against r²SCAN+rVV10": {"on_each_member's_sign": {"agree": 3, "disagree": 0}, "on_each_pair's_order": {"agree": 3, "disagree": 0}, "mean_difference": -1.13, "mean_absolute_difference_as_percent_of_the_mean_size": 1.6, "mean_absolute_difference_in_changes_between_members_as_percent_of_their_mean_size": 13.6}}}]}